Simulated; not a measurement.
{"formula": "Bi2CuO4", "space_group": "I4/mmm", "property": "band gap", "method": {"name": "HSE06, without phonons or spin–orbit coupling, but for the values that name the coupling", "program": "dft", "known_error": "In our tests on nine magnetic oxides of copper, HSE06's gap was always wider than the measured one, by 1.4 eV on average."}, "notes": ["Whether the gap is direct is judged in the zone of the magnetic cell, which is twice as large as the crystal's primitive cell and folds its bands.", "That is with the moments along c, and is only an estimate, since a magnet's band edges may be other states in the two methods.", "The remaining notes are on the crystal's structure and ground state.", "r²SCAN binds monovalent Cu in oxides too weakly against divalent Cu and the metal, by about 0.1 eV for each Cu atom in our test against measurement. So it makes Cu₂O unstable against CuO and Cu, though the real one is stable.", "r²SCAN can choose the wrong magnetic order, or give one to a crystal that really has none."], "caution": "The crystal's structure or ground state is in some doubt; see the notes after the results.", "values": {"band_gap_eV": 2.02, "gap_type": "indirect", "least_direct_gap_eV": 2.12, "band_gap_with_spin_orbit_eV": 2.02, "sizes_of_the_largest_moments_within_atomic_spheres_μB": {"Cu": 0.66}}, "measured": ["Measured on CuBi2O4 (P4/ncc): band gap 1.7 eV.", "Measured on CuBi2O4 (P4/ncc): band gap 1.8 eV (p-type).", "Measured on CuBi2O4 (P4/ncc): band gap 1.48 eV.", "Measured on Cu(BiO2)2 (P4/ncc): ordered moment 0.93 μB (for Cu, 1.5 K, neutron powder diffraction).", "Measured on Bi2CuO4 (P4/ncc): ordered moment 0.63 μB (for Cu, very low temperature)."], "structure": {"cell": {"a": 3.925, "c": 12.461}, "sites": [["Bi", "4e", 0, 0, 0.3517], ["Cu", "2a", 0, 0, 0], ["O", "4c", 0, 0.5, 0], ["O", "4d", 0, 0.5, 0.25]], "relaxed_in": "r²SCAN", "starting_structure": "a calculated one from the Alexandria database"}, "ground_state": {"method": "r²SCAN", "program": "dft", "energy_above_hull_meV_per_atom": 115, "band_gap_eV": 0.26, "band_gap_with_spin_orbit_eV": 0.26, "magnetic_order": "antiferromagnetic"}, "notes_on_the_results": {"notes": ["Spin–orbit coupling doesn't change the gap in r²SCAN on this structure, and so is taken not to change HSE06's.", "The coupling changes the ground state's gap by at most a third, and on average narrows its direct gaps by under a third of the least one, so the bands are taken not to be inverted by it.", "The remaining notes are on the crystal's structure and ground state.", "The crystal lies 115 meV per atom above another structure of this formula, a measured one (COD 1006031) in space group P4/ncc."]}, "run_times": {"this_property": ["HSE06 single point with band energies, 2 runs (14 atoms, 36 k-points, spin-polarised): 33 s (bands at 7 k-points) and 86 s (bands at 5 k-points) on 16 vCPUs."]}}